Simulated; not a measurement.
{"formula": "CsLiMnTe2", "space_group": "I-4m2", "property": "magnetic ordering temperature, exchange couplings and magnons", "method": {"name": "r²SCAN linear response, with a classical Monte Carlo", "program": "The DFT code and UppASD 6.0.2"}, "notes": ["The spins are turned slightly, with all the electrons free to relax, and the energy is mapped on E = −Σ J e·e over pairs of unit vectors, so a positive J favours parallel spins.", "The Curie–Weiss temperature is much rougher than an ordering temperature, and can have the wrong sign where couplings compete.", "A coupling's neighbours are the number of such pairs that an atom of its first site has, on average.", "With the same couplings, quantum spins S would have mean-field and Curie–Weiss temperatures (S + 1)/S times as large as these classical ones.", "The values leave out spin–orbit coupling.", "The remaining notes are on the crystal's structure and ground state.", "Without a U, the gap in r²SCAN+rVV10 of a compound with moments on an open d shell can be several times too narrow.", "r²SCAN+rVV10 can choose the wrong magnetic order, or give one to a crystal that really has none."], "caution": "Some of these results are doubtful; see the notes after them.", "structure": {"cell": {"a": 4.539, "c": 15.416}, "sites": [["Cs", "2a", 0, 0, 0], ["Li", "2c", 0, 0.5, 0.25], ["Mn", "2d", 0, 0.5, 0.75], ["Te", "4e", 0, 0, 0.3514]], "relaxed_in": "r²SCAN+rVV10", "starting_structure": "a calculated one, made by putting other elements into a structure from the Materials Project or the Crystallography Open Database and relaxing it with the learned potential PET-OMat"}, "values": {"neel_temperature_K": 117, "mean_field_temperature_K": 280, "curie_weiss_temperature_K": -273, "model_keeps_the_order": true, "magnon_bandwidth_meV": 31, "fastest_magnon_speed_km_per_s": 15, "mean_spins_with_what_they_induce_μB": {"Mn": 4.87}, "chief_couplings": [{"pair": "Mn–Mn", "distance_Å": 4.54, "neighbours": 4, "spins": "opposed", "J_meV": -17.6}, {"pair": "Mn–Mn", "distance_Å": 6.42, "neighbours": 4, "spins": "parallel", "J_meV": 0.6}, {"pair": "Mn–Mn", "distance_Å": 8.35, "neighbours": 8, "spins": "half opposed", "J_meV": -0.29}]}, "ground_state": {"method": "r²SCAN+rVV10", "program": "dft", "energy_above_hull_meV_per_atom": 0, "magnetic_order": "antiferromagnetic"}, "notes_on_the_results": {"notes": ["In this calculation it is an insulator.", "All of one atom's couplings add up to: Mn +72.4 meV. In such a sum each counts as positive where it favours this order. The model fades them out between 7 and 14 Å, and each sum is of the faded ones, though the chief couplings are given whole. In the model, parallel spins lie 71 meV per spin above this order, with the structure held.", "In the model this order is stable against every small turn, so no spiral, canting or other order lies lower.", "In one direction its order has next to no stiffness, since its layers or chains are hardly coupled or since couplings cancel, and a lone layer or chain of such spins never quite orders. So the Monte Carlo's figure is only an estimate: the temperature at which the order spreads across the finite sample that was simulated, or across one of its layers. Whether and where the real crystal orders would depend on its anisotropy and on quantum fluctuations, which are left out.", "The magnons are from linear spin-wave theory without anisotropy. The long waves' speed in the slowest direction couldn't be settled.", "The response is on a k-mesh of 75 points, with a smearing of 0.05 eV.", "For Cr, Mn, Fe and Ni, r²SCAN's couplings are usually too strong (judging by Alaei et al., arXiv:2504.15764). Classical spins order too low, which partly hides that in the temperature."]}, "run_times": {"this_property": ["r²SCAN single point (10 atoms, 75 k-points, spin-polarised, light settings): 20 s on 4 vCPUs (Intel Xeon).", "r²SCAN single point with exchange couplings (10 atoms, 75 k-points, spin-polarised): 84 s on 16 vCPUs (Intel Xeon).", "UppASD, classical Heisenberg Monte Carlo temperature scan with the model's ground state and spin waves (2 spins and 76 couplings per cell, supercells of some thousands of spins): 2.7 min on 2 vCPUs (AMD EPYC).", "Together these used 29 vCPU-minutes."]}}